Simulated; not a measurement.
{"formula": "Cs4Y3UTe8", "space_group": "R-3m", "property": "magnetic ground state among collinear orders", "method": {"name": "r²SCAN+rVV10", "program": "dft", "known_error": "On compounds of Ce, Yb and the actinides in our tests, it told rightly whether a magnet has a net moment or is an antiferromagnet in 29 of 41, and gave moments to 30 of 43 that have no magnetic order. Its competing phases and elements may have used any of our builds. Put on one zero, their energies agreed within 0.13 meV per atom in nine of ten, but about one magnetic run in fifty ended in another state."}, "notes": ["The moments are spins alone, and a site's is that within a sphere whose radius is about 0.4 of its atom's shortest bond.", "The values with spin–orbit coupling rest on a further run, with no atom moved and the spins started along c. All the others leave it out. A small change in an actinide's spin doesn't show that the coupling matters little.", "A partly filled 5f shell has several states in r²SCAN, and a calculation can end in one that is up to 0.1 eV per atom above the lowest, with another gap and another ranking of the magnetic orders.", "The moments on uranium are the spins alone, without the orbital moment, which opposes the spin and is usually as large or larger. The real moments on uranium, and their order, may be quite different, or they may vanish.", "The ground state's two gaps alone don't show whether spin–orbit coupling has inverted the bands.", "With spin–orbit coupling a gap in r²SCAN+rVV10 is usually too narrow, unless the bands are inverted, so it needn't be nearer the real one than the gap without."], "caution": "Some of these results are doubtful; see the notes after them.", "structure": {"cell": {"a": 9.077, "c": 26.589}, "sites": [["Cs", "3a", 0, 0, 0], ["Cs", "9e", 0.5, 0, 0], ["Y", "9d", 0.5, 0, 0.5], ["U", "3b", 0, 0, 0.5], ["Te", "6c", 0, 0, 0.2303], ["Te", "18h", 0.1634, 0.8366, 0.1022]], "relaxed_in": "r²SCAN+rVV10", "starting_structure": "a calculated one from the Alexandria database"}, "values": {"magnetic_order": "ferromagnetic", "kind_of_order_is_decided_in_this_method": false, "net_moment_μB_per_formula_unit": 3.0, "magnetisation_T": 0.055, "site_moments_μB": {"U": 2.81}, "with_spin_orbit": {"sizes_of_spin_moments_μB": {"U": 2.67}, "net_spin_moment_μB_per_formula_unit": 2.89}, "without_it_on_the_same_k_points": {"sizes_of_spin_moments_μB": {"U": 2.81}, "net_spin_moment_μB_per_formula_unit": 3.0}, "list_of_orders": [{"order": "spins opposed in none of the U–U pairs at 9.08 Å and all at 10.30 Å", "energy_meV_per_magnetic_atom": -0.1}, {"order": "parallel spins", "energy_meV_per_magnetic_atom": 0}, {"order": "spins opposed in 2/3 of the U–U pairs at 9.08 Å and 1/3 at 10.30 Å", "energy_meV_per_magnetic_atom": 1.1}, {"order": "spins opposed in 2/3 of the U–U pairs at 9.08 Å and 2/3 at 10.30 Å", "energy_meV_per_magnetic_atom": 1.1}]}, "ground_state": {"method": "r²SCAN+rVV10", "program": "dft", "energy_above_hull_meV_per_atom": 0}, "notes_on_the_results": {"notes": ["By their coarse meshes of k-points, the list's energies can be several meV off.", "The magnetic order is undecided, since the lowest states are too close to rank with confidence. One of them has opposed spins and no net moment, and the values are for another. The spins lie 9.1 Å or more apart and hardly couple, so they would be paramagnetic at all but the lowest temperatures.", "This is the lowest state found from five collinear starts. The list's distances and energies, per U, are from rougher runs with fewer k-points, on the structure relaxed from parallel spins. With the full k-points, and relaxed only where that promised a gain, the best other state lies 0.1 meV per U higher. The gap depends on the order: in r²SCAN+rVV10 and on the same k-points, another state, with opposed spins and no net moment, has a gap that is 0.05 eV wider. The list leaves out the state without moments, which lies at +2165.", "In r²SCAN+rVV10, a gap as narrow as this crystal's is often half the real one, or less."]}}